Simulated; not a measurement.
{"formula": "Ag2Al2SeS3", "space_group": "C2", "property": "point defect", "of": {"defect": "S on Al's site"}, "method": {"name": "HSE06 supercell at one k-point, with the atoms held where r²SCAN left them after a search in PBEsol, and corrected for its size", "program": "VASP 6.6.1, with our DFT code for the band gap and the permittivities, and pydefect 0.10.1 for the correction", "known_error": "This sort of defect wasn't checked systematically, but donors' levels deeper than 0.1 eV were 0.3 eV from measured ones on average, and anion vacancies' 0.5 eV."}, "notes": ["Charges from +3 to −3 were calculated, in a supercell of 48 atoms whose images lie 10.5 Å apart. There, at one mean-value k-point, away from Γ, VASP relaxed 28 defect structures with PBEsol, and then, with r²SCAN, the best at each charge that the defect held. A relaxation stops, often at its first step in the second functional, once it is predicted to gain under 4 meV more in the first or 8 meV in the second, and that gain is counted. One that runs out of steps may have up to 50 meV left. The size correction (after Kumagai and Oba) uses a static permittivity of 7.7 to 8.0 by axis.", "Only the nearest neighbours are listed, so longer bonds may be left out.", "The remaining notes are on the crystal's structure and ground state.", "r²SCAN puts Cu's and Ag's filled d levels too high, so such a compound's gap is typically 0.6 to 1.1 eV too narrow, and can close."], "caution": "Some of these results are doubtful; see the notes after them.", "values": {"host_band_gap_eV": 2.91, "stable_charges": [2, 1, 0, -1, -2, -3], "transition_levels": [{"charges": "+2/+1", "above_valence_band_eV": 0.35, "below_conduction_band_eV": 2.57}, {"charges": "+1/0", "above_valence_band_eV": 0.52, "below_conduction_band_eV": 2.4}, {"charges": "0/-1", "above_valence_band_eV": 1.19, "below_conduction_band_eV": 1.72}, {"charges": "-1/-2", "above_valence_band_eV": 2.3, "below_conduction_band_eV": 0.62}, {"charges": "-2/-3", "above_valence_band_eV": 2.36, "below_conduction_band_eV": 0.56}]}, "structure": {"cell": {"a": 11.923, "b": 5.751, "c": 5.847, "beta": 118.53}, "sites": [["Ag", "4c", 0.1339, 0, 0.871], ["Al", "4c", 0.127, 0.5177, 0.3822], ["Se", "2a", 0, 0.2957, 0], ["S", "2b", 0, 0.7198, 0.5], ["S", "4c", 0.2508, 0.267, 0.7026]], "relaxed_in": "r²SCAN", "starting_structure": "a calculated one from the Open Quantum Materials Database"}, "ground_state": {"method": "r²SCAN", "program": "our DFT code", "energy_above_hull_meV_per_atom": 3, "magnetic_order": "none"}, "notes_on_the_results": {"notes": ["VASP then ran HSE06 on seven of the defect's structures and on the perfect cell, with the atoms held. Those are the states that were stable in r²SCAN or might become so, and the hybrid hasn't tested any other charge. The valence-band top is the perfect cell's highest level, moved by r²SCAN's step from its k-point to the true top, and the gap of 2.9 eV is HSE06's by our DFT code.", "As the Fermi level rises through the gap, the defect's charge goes from +2 to +1, then 0, then −1, then −2, then −3. (+2/+1) lies 0.35 eV above the valence-band top and 2.57 eV below the conduction-band bottom. (+1/0) lies 0.52 eV above the valence-band top and 2.40 eV below the conduction-band bottom. (0/−1) lies 1.19 eV above the valence-band top and 1.72 eV below the conduction-band bottom. (−1/−2) lies 2.30 eV above the valence-band top and 0.62 eV below the conduction-band bottom. (−2/−3) lies 2.36 eV above the valence-band top and 0.56 eV below the conduction-band bottom.", "Counting from the valence-band top, the study from r²SCAN's energies, in the same gap, has (+1/0) at 0.70 eV; (0/−1) at 1.25 eV; (−1/−2) at 2.26 eV; (−2/−3) at 2.44 eV.", "At a charge of +2, with one unpaired electron and 48% of the atoms' spin on one S, it has 2 S at 2.16 Å and 1 Se at 2.35 Å, where Al had 3 S at 2.26 Å and 1 Se at 2.38 Å (of which 1 S is now 2.89 Å away). At a charge of +1, it has 3 S at 2.29 to 2.43 Å and 1 Se at 2.44 Å, where Al had 3 S at 2.26 Å and 1 Se at 2.38 Å. At a charge of 0, with one unpaired electron and 76% of the atoms' spin on three S, it has 2 S at 2.23 to 2.44 Å and 1 Se at 2.27 Å, where Al had 3 S at 2.26 Å and 1 Se at 2.38 Å (of which 1 S is now 3.34 Å away), and lies 1.2 Å off the site. At a charge of −1, it has 1 Se at 2.31 Å and 2 S at 2.41 Å, where Al had 3 S at 2.26 Å and 1 Se at 2.38 Å (of which 1 S is now 3.25 Å away), and lies 1.0 Å off the site. At a charge of −2, with one unpaired electron and 49% of the atoms' spin on one S, it has 1 S at 2.05 Å and 1 Al at 2.33 Å, where Al had 3 S at 2.26 Å and 1 Se at 2.38 Å (of which 1 Se is now 3.30 Å away and 2 S are now 2.87 to 3.06 Å away), and lies 1.5 Å off the site, and one S atom has moved 0.9 Å away from the defect's site.", "At a charge of +2, HSE06 leaves a force of 0.8 eV/Å, net of any in the perfect cell, on an atom, so that state might gain up to some tenths of an eV by relaxing.", "The charges +1 and −2 are stable by 0.09 eV at most, which is within this method's error, so they may not all be stable. HSE06 often makes so wide a gap too narrow, by a few tenths of an eV or, in the widest, by over 2 eV, so levels may lie further from one edge or both than is given, and one just inside the true gap may be missed."]}, "run_times": {"this_property": ["Our DFT code, r²SCAN single point (8 atoms, 60 k-points): 9 s on 4 vCPUs (AMD EPYC).", "Our DFT code, HSE06 single point with band energies (8 atoms, 60 k-points, bands at 3 k-points): 57 s on 16 vCPUs (AMD EPYC).", "Our DFT code, r²SCAN single point with band energies (8 atoms, 5×5×5 k-mesh, bands at 4 k-points): 13 s on 4 vCPUs (AMD EPYC).", "Our DFT code, r²SCAN DFPT Γ-point phonons, permittivity and Born charges with their ground state (8 atoms, 96 k-points, further k-points of its own for the field's response): 37 s on 16 vCPUs (AMD EPYC).", "pydefect, finite-size charge corrections, 41 runs: 2 to 4 s each on 4 vCPUs, summing to 86 s.", "Its runs, timed or not, include those on the perfect crystal, and the semilocal search for the defect's structures."]}}